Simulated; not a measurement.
{"material": "amorphous Al₀.₆Si₀.₄O₀.₆₈N₀.₆₈ on 4H-SiC", "family": "amorphous insulators on GaN and silicon carbide", "design": {"channel": "4H-SiC", "host": "Al", "guest": "Si", "share": 0.4, "nitrogen": 0.5}, "what": "one periodic stack of amorphous Al₀.₆Si₀.₄O₀.₆₈N₀.₆₈ and 4H-SiC(0001), with two interfaces", "formula": "Al31C120H24N41O39Si141", "method": "Quenched from the melt with the learned potential PET-MAD, and partly relaxed in r²SCAN with the channel's inner planes held. The barriers use this stack's line-up, HSE06 edges for the channel, and dielectric-dependent PBE0 edges for the vibrating glass. The channel is two mirrored halves, whose backs are capped with hydrogen and face each other across a gap.", "check_against_measurements": {"summary": "Barriers for holes were compared with 18 photoemission values from three groups, mostly of simple oxides on GaN. A change of insulator within one group's values was 0.63 eV off, against 1.03 eV for predicting no change, but among the metal oxides alone it was hardly better than predicting no change. Barriers for electrons failed the same check (1.6 eV off, no better than no change), and oxynitrides, the interface's own dipole and the other properties are unchecked.", "properties": {"barrier for holes": {"bar": "missed, with an error in a change of 0.63 eV, where 0.5 was allowed and predicting no change gives 1.03", "least_change_taken_as_resolved": "0.65 eV"}}, "failed": {"barrier for electrons": "an error in a change of 1.63 eV, against a bar of 0.50 and 1.60 for predicting no change"}}, "known_limit": "Against 12 measured cases on GaN and SiC, ten of this method's conduction edges were within about 0.8 eV, as often high as low. MgO's was about 3 eV too low, and that of an oxide of Al and Ti 1.5 eV too high. So a change in the barrier for electrons between insulators was no better than predicting none.", "caveats": ["By our own rule, a cell is partly crystallised if its cations' strongest Bragg peak is over half a perfect crystal's. Glassy ones have 0.15 to 0.4 of it, and some lie between.", "The hybrid's gaps of these glasses can miss those of real films by about 2 eV either way. Silica's is 9.9 eV against a measured 8.9 (Afanas'ev and Stesmans, 2000), and MgO's barriers on GaN are 2.3 eV for holes and 0.1 for electrons, against a measured 1.2 and 2.8 (Supardan and colleagues, 2019)."], "against_photoemission": "This very pair wasn't compared. In the check's Al₂O₃ on 4H-SiC, the insulator's conduction edge over the channel's valence edge is 0.82 eV below one group's measured value, and the barrier for holes is 0.71 eV above one group's measured value. Nitrogen moves the valence edge, and this design may miss by another amount.", "quench_ps": 13.8, "partly_crystallised": false, "strongest_bragg_peak_of_the_cations": 0.177, "barriers_ev": {"electrons": 1.877, "holes": 0.504}, "r2scan_gap_at_one_k_point_ev": 0.764, "largest_force_left_ev_angstrom": 0.086, "structure_from_learned_potential": {"lattice_angstrom": [[9.228, 5.328, 0.0], [-9.228, 5.328, 0.0], [0.0, 0.0, 45.305]], "sites_fractional": [["Si", 1.0, 0.5014, 0.5988], ["Si", 0.176, 0.842, 0.6065], ["Si", 0.9979, 0.0053, 0.6072], ["Si", 0.176, 0.3372, 0.6066], ["Si", 0.3346, 0.6671, 0.6048], ["Si", 0.3321, 0.1656, 0.6044], ["Si", 0.5026, 0.4987, 0.6045], ["Si", 0.6628, 0.8314, 0.6051], ["Si", 0.5031, 0.0101, 0.6072], ["Si", 0.6663, 0.3386, 0.6028], ["Si", 0.8409, 0.6755, 0.6045], ["Si", 0.8286, 0.1669, 0.6054], ["C", 0.1673, 0.6699, 0.5918], ["C", 0.3371, 0.004, 0.5909], ["C", 0.167, 0.1683, 0.5916], ["C", 0.3375, 0.503, 0.5907], ["C", 0.4999, 0.8387, 0.5922], ["C", 0.4978, 0.3328, 0.5902], ["C", 0.6689, 0.6684, 0.5913], ["C", 0.8298, 1.0, 0.5915], ["C", 0.6672, 0.1717, 0.5904], ["C", 0.8353, 0.5048, 0.5902], ["C", 0.0078, 0.8416, 0.5922], ["C", 0.0031, 0.3341, 0.593], ["Si", 0.167, 0.6679, 0.5489], ["Si", 0.334, 0.0009, 0.5493], ["Si", 0.1667, 0.1666, 0.5498], ["Si", 0.3345, 0.5003, 0.5494], ["Si", 0.5005, 0.835, 0.5499], ["Si", 0.4987, 0.3326, 0.5488], ["Si", 0.6668, 0.6675, 0.5494], ["Si", 0.8322, 0.9994, 0.5497], ["Si", 0.6658, 0.1663, 0.5492], ["Si", 0.8336, 0.5008, 0.5482], ["Si", 0.002, 0.8359, 0.55], ["Si", 0.0006, 0.3327, 0.5493], ["C", 0.1667, 0.5, 0.5355], ["C", 0.3333, 0.8333, 0.5355], ["C", 0.1667, 1.0, 0.5355], ["C", 0.3333, 0.3333, 0.5355], ["C", 0.5, 0.6667, 0.5355], ["C", 0.5, 0.1667, 0.5355], ["C", 0.6667, 0.5, 0.5355], ["C", 0.8333, 0.8333, 0.5355], ["C", 0.6667, 1.0, 0.5355], ["C", 0.8333, 0.3333, 0.5355], ["C", 0.0, 0.6667, 0.5355], ["C", 0.0, 0.1667, 0.5355], ["Si", 0.1667, 0.5, 0.4937], ["Si", 0.3333, 0.8333, 0.4937], ["Si", 0.1667, 1.0, 0.4937], ["Si", 0.3333, 0.3333, 0.4937], ["Si", 0.5, 0.6667, 0.4937], ["Si", 0.5, 0.1667, 0.4937], ["Si", 0.6667, 0.5, 0.4937], ["Si", 0.8333, 0.8333, 0.4937], ["Si", 0.6667, 1.0, 0.4937], ["Si", 0.8333, 0.3333, 0.4937], ["Si", 0.0, 0.6667, 0.4937], ["Si", 0.0, 0.1667, 0.4937], ["C", 0.1667, 0.6667, 0.4798], ["C", 0.3333, 0.0, 0.4798], ["C", 0.1667, 0.1667, 0.4798], ["C", 0.3333, 0.5, 0.4798], ["C", 0.5, 0.8333, 0.4798], ["C", 0.5, 0.3333, 0.4798], ["C", 0.6667, 0.6667, 0.4798], ["C", 0.8333, 0.0, 0.4798], ["C", 0.6667, 0.1667, 0.4798], ["C", 0.8333, 0.5, 0.4798], ["C", 0.0, 0.8333, 0.4798], ["C", 0.0, 0.3333, 0.4798], ["Si", 0.1667, 0.6667, 0.4381], ["Si", 0.3333, 0.0, 0.4381], ["Si", 0.1667, 0.1667, 0.4381], ["Si", 0.3333, 0.5, 0.4381], ["Si", 0.5, 0.8333, 0.4381], ["Si", 0.5, 0.3333, 0.4381], ["Si", 0.6667, 0.6667, 0.4381], ["Si", 0.8333, 0.0, 0.4381], ["Si", 0.6667, 0.1667, 0.4381], ["Si", 0.8333, 0.5, 0.4381], ["Si", 0.0, 0.8333, 0.4381], ["Si", 0.0, 0.3333, 0.4381], ["C", 1.0, 0.5, 0.4244], ["C", 0.1667, 0.8333, 0.4244], ["C", 0.0, 0.0, 0.4244], ["C", 0.1667, 0.3333, 0.4244], ["C", 0.3333, 0.6667, 0.4244], ["C", 0.3333, 0.1667, 0.4244], ["C", 0.5, 0.5, 0.4244], ["C", 0.6667, 0.8333, 0.4244], ["C", 0.5, 1.0, 0.4244], ["C", 0.6667, 0.3333, 0.4244], ["C", 0.8333, 0.6667, 0.4244], ["C", 0.8333, 0.1667, 0.4244], ["Si", 1.0, 0.5, 0.3826], ["Si", 0.1667, 0.8333, 0.3826], ["Si", 0.0, 0.0, 0.3826], ["Si", 0.1667, 0.3333, 0.3826], ["Si", 0.3333, 0.6667, 0.3826], ["Si", 0.3333, 0.1667, 0.3826], ["Si", 0.5, 0.5, 0.3826], ["Si", 0.6667, 0.8333, 0.3826], ["Si", 0.5, 1.0, 0.3826], ["Si", 0.6667, 0.3333, 0.3826], ["Si", 0.8333, 0.6667, 0.3826], ["Si", 0.8333, 0.1667, 0.3826], ["C", 0.1667, 0.6667, 0.3687], ["C", 0.3333, 0.0, 0.3687], ["C", 0.1667, 0.1667, 0.3687], ["C", 0.3333, 0.5, 0.3687], ["C", 0.5, 0.8333, 0.3687], ["C", 0.5, 0.3333, 0.3687], ["C", 0.6667, 0.6667, 0.3687], ["C", 0.8333, 0.0, 0.3687], ["C", 0.6667, 0.1667, 0.3687], ["C", 0.8333, 0.5, 0.3687], ["C", 0.0, 0.8333, 0.3687], ["C", 0.0, 0.3333, 0.3687], ["H", 0.1667, 0.6667, 0.345], ["H", 0.3333, 0.0, 0.345], ["H", 0.1667, 0.1667, 0.345], ["H", 0.3333, 0.5, 0.345], ["H", 0.5, 0.8333, 0.345], ["H", 0.5, 0.3333, 0.345], ["H", 0.6667, 0.6667, 0.345], ["H", 0.8333, 0.0, 0.345], ["H", 0.6667, 0.1667, 0.345], ["H", 0.8333, 0.5, 0.345], ["H", 0.0, 0.8333, 0.345], ["H", 0.0, 0.3333, 0.345], ["Si", 0.995, 0.5033, 0.9972], ["Si", 0.1662, 0.8491, 0.9997], ["Si", 0.9927, 0.0013, 0.0008], ["Si", 0.1701, 0.3325, 0.9969], ["Si", 0.328, 0.6647, 0.9969], ["Si", 0.3309, 0.1673, 0.0083], ["Si", 0.5038, 0.5002, 0.9989], ["Si", 0.6626, 0.8322, 0.0021], ["Si", 0.5009, 0.0042, 0.9986], ["Si", 0.67, 0.3343, 0.0038], ["Si", 0.8343, 0.6715, 0.0008], ["Si", 0.8306, 0.1652, 0.9986], ["C", 0.1662, 0.6732, 0.0108], ["C", 0.3371, 0.0036, 0.0149], ["C", 0.1639, 0.167, 0.0145], ["C", 0.3351, 0.5019, 0.0116], ["C", 0.494, 0.8323, 0.0125], ["C", 0.4992, 0.335, 0.0144], ["C", 0.6645, 0.6662, 0.0143], ["C", 0.8275, 0.9996, 0.015], ["C", 0.6669, 0.1661, 0.0147], ["C", 0.8347, 0.5041, 0.0149], ["C", 0.9988, 0.8379, 0.0148], ["C", 0.0012, 0.3351, 0.0109], ["Si", 0.1667, 0.6677, 0.0543], ["Si", 0.3343, 0.9997, 0.0567], ["Si", 0.1655, 0.1669, 0.0565], ["Si", 0.3337, 0.5012, 0.0546], ["Si", 0.4984, 0.8328, 0.055], ["Si", 0.5001, 0.3345, 0.0568], ["Si", 0.6661, 0.6666, 0.0559], ["Si", 0.8321, 0.9999, 0.056], ["Si", 0.6674, 0.1659, 0.0558], ["Si", 0.8349, 0.501, 0.056], ["Si", 0.9996, 0.8336, 0.0559], ["Si", 0.0002, 0.3339, 0.0541], ["C", 0.1667, 0.5, 0.0694], ["C", 0.3333, 0.8333, 0.0694], ["C", 0.1667, 1.0, 0.0694], ["C", 0.3333, 0.3333, 0.0694], ["C", 0.5, 0.6667, 0.0694], ["C", 0.5, 0.1667, 0.0694], ["C", 0.6667, 0.5, 0.0694], ["C", 0.8333, 0.8333, 0.0694], ["C", 0.6667, 1.0, 0.0694], ["C", 0.8333, 0.3333, 0.0694], ["C", 0.0, 0.6667, 0.0694], ["C", 0.0, 0.1667, 0.0694], ["Si", 0.1667, 0.5, 0.1112], ["Si", 0.3333, 0.8333, 0.1112], ["Si", 0.1667, 1.0, 0.1112], ["Si", 0.3333, 0.3333, 0.1112], ["Si", 0.5, 0.6667, 0.1112], ["Si", 0.5, 0.1667, 0.1112], ["Si", 0.6667, 0.5, 0.1112], ["Si", 0.8333, 0.8333, 0.1112], ["Si", 0.6667, 1.0, 0.1112], ["Si", 0.8333, 0.3333, 0.1112], ["Si", 0.0, 0.6667, 0.1112], ["Si", 0.0, 0.1667, 0.1112], ["C", 0.1667, 0.6667, 0.1251], ["C", 0.3333, 0.0, 0.1251], ["C", 0.1667, 0.1667, 0.1251], ["C", 0.3333, 0.5, 0.1251], ["C", 0.5, 0.8333, 0.1251], ["C", 0.5, 0.3333, 0.1251], ["C", 0.6667, 0.6667, 0.1251], ["C", 0.8333, 0.0, 0.1251], ["C", 0.6667, 0.1667, 0.1251], ["C", 0.8333, 0.5, 0.1251], ["C", 0.0, 0.8333, 0.1251], ["C", 0.0, 0.3333, 0.1251], ["Si", 0.1667, 0.6667, 0.1667], ["Si", 0.3333, 0.0, 0.1667], ["Si", 0.1667, 0.1667, 0.1667], ["Si", 0.3333, 0.5, 0.1667], ["Si", 0.5, 0.8333, 0.1667], ["Si", 0.5, 0.3333, 0.1667], ["Si", 0.6667, 0.6667, 0.1667], ["Si", 0.8333, 0.0, 0.1667], ["Si", 0.6667, 0.1667, 0.1667], ["Si", 0.8333, 0.5, 0.1667], ["Si", 0.0, 0.8333, 0.1667], ["Si", 0.0, 0.3333, 0.1667], ["C", 1.0, 0.5, 0.1805], ["C", 0.1667, 0.8333, 0.1805], ["C", 0.0, 0.0, 0.1805], ["C", 0.1667, 0.3333, 0.1805], ["C", 0.3333, 0.6667, 0.1805], ["C", 0.3333, 0.1667, 0.1805], ["C", 0.5, 0.5, 0.1805], ["C", 0.6667, 0.8333, 0.1805], ["C", 0.5, 1.0, 0.1805], ["C", 0.6667, 0.3333, 0.1805], ["C", 0.8333, 0.6667, 0.1805], ["C", 0.8333, 0.1667, 0.1805], ["Si", 1.0, 0.5, 0.2223], ["Si", 0.1667, 0.8333, 0.2223], ["Si", 0.0, 0.0, 0.2223], ["Si", 0.1667, 0.3333, 0.2223], ["Si", 0.3333, 0.6667, 0.2223], ["Si", 0.3333, 0.1667, 0.2223], ["Si", 0.5, 0.5, 0.2223], ["Si", 0.6667, 0.8333, 0.2223], ["Si", 0.5, 1.0, 0.2223], ["Si", 0.6667, 0.3333, 0.2223], ["Si", 0.8333, 0.6667, 0.2223], ["Si", 0.8333, 0.1667, 0.2223], ["C", 0.1667, 0.6667, 0.2362], ["C", 0.3333, 0.0, 0.2362], ["C", 0.1667, 0.1667, 0.2362], ["C", 0.3333, 0.5, 0.2362], ["C", 0.5, 0.8333, 0.2362], ["C", 0.5, 0.3333, 0.2362], ["C", 0.6667, 0.6667, 0.2362], ["C", 0.8333, 0.0, 0.2362], ["C", 0.6667, 0.1667, 0.2362], ["C", 0.8333, 0.5, 0.2362], ["C", 0.0, 0.8333, 0.2362], ["C", 0.0, 0.3333, 0.2362], ["H", 0.1667, 0.6667, 0.2598], ["H", 0.3333, 0.0, 0.2598], ["H", 0.1667, 0.1667, 0.2598], ["H", 0.3333, 0.5, 0.2598], ["H", 0.5, 0.8333, 0.2598], ["H", 0.5, 0.3333, 0.2598], ["H", 0.6667, 0.6667, 0.2598], ["H", 0.8333, 0.0, 0.2598], ["H", 0.6667, 0.1667, 0.2598], ["H", 0.8333, 0.5, 0.2598], ["H", 0.0, 0.8333, 0.2598], ["H", 0.0, 0.3333, 0.2598], ["N", 0.9085, 0.7928, 0.7753], ["O", 0.0872, 0.3875, 0.7797], ["Al", 0.4781, 0.6415, 0.6588], ["O", 0.6397, 0.2852, 0.8496], ["Al", 0.9395, 0.1124, 0.8493], ["Al", 0.8198, 0.1557, 0.9067], ["Si", 0.4832, 0.0867, 0.9303], ["O", 0.8108, 0.1407, 0.9629], ["N", 0.3573, 0.2372, 0.7543], ["O", 0.0935, 0.4976, 0.7293], ["Al", 0.7965, 0.9963, 0.6572], ["Al", 0.3812, 0.6691, 0.7185], ["N", 0.3373, 0.0179, 0.7006], ["Al", 0.0687, 0.1565, 0.9395], ["Si", 0.6684, 0.2725, 0.7703], ["N", 0.6438, 0.6694, 0.9068], ["Al", 0.6376, 0.71, 0.8234], ["Si", 0.9034, 0.6058, 0.9417], ["N", 0.8358, 0.0165, 0.7566], ["Al", 0.6615, 0.9838, 0.9467], ["N", 0.1027, 0.0903, 0.7837], ["Si", 0.2612, 0.0931, 0.7764], ["Si", 0.6102, 0.4331, 0.6627], ["N", 0.131, 0.4732, 0.85], ["Si", 0.5078, 0.5783, 0.8819], ["Si", 0.0911, 0.2357, 0.7951], ["N", 0.6017, 0.3523, 0.7961], ["N", 0.507, 0.0036, 0.9612], ["O", 0.7611, 0.6434, 0.8342], ["Al", 0.5361, 0.1625, 0.8179], ["Al", 0.4324, 0.2034, 0.7205], ["O", 0.9834, 0.0228, 0.9665], ["Si", 0.1248, 0.6145, 0.8662], ["N", 0.9698, 0.0127, 0.6434], ["O", 0.7275, 0.5583, 0.6857], ["O", 0.183, 0.9179, 0.9666], ["O", 0.0957, 0.8306, 0.8185], ["Si", 0.0535, 0.7672, 0.7835], ["Al", 0.6793, 0.6876, 0.9456], ["O", 0.3458, 0.4866, 0.9028], ["Si", 0.0988, 0.6175, 0.7066], ["O", 0.1999, 0.3392, 0.6416], ["Al", 0.9476, 0.7656, 0.8461], ["N", 0.7999, 0.1572, 0.6426], ["Al", 0.4725, 0.9577, 0.728], ["N", 0.4462, 0.5749, 0.6963], ["O", 0.7606, 0.9681, 0.9155], ["O", 0.2032, 0.9987, 0.8641], ["N", 0.7139, 0.7656, 0.7264], ["O", 0.8485, 0.6753, 0.6393], ["N", 0.9289, 0.1551, 0.8124], ["N", 0.8302, 0.6824, 0.9637], ["O", 0.0271, 0.7061, 0.7211], ["O", 0.0078, 0.2548, 0.9134], ["O", 0.048, 0.9885, 0.73], ["Si", 0.9662, 0.9678, 0.7614], ["Al", 0.4621, 0.8201, 0.8388], ["Al", 0.1423, 0.3869, 0.8858], ["N", 0.3309, 0.6606, 0.642], ["Si", 0.7551, 0.9378, 0.7235], ["N", 0.6698, 0.346, 0.6404], ["Si", 0.0021, 0.4634, 0.7615], ["O", 0.2001, 0.917, 0.7634], ["Al", 0.3112, 0.3029, 0.6648], ["N", 0.1134, 0.0368, 0.9173], ["O", 0.9898, 0.6428, 0.8634], ["N", 0.2236, 0.8552, 0.6438], ["O", 0.4707, 0.239, 0.9313], ["N", 0.2792, 0.7321, 0.6975], ["O", 0.2698, 0.7658, 0.8554], ["Al", 0.7245, 0.679, 0.7607], ["O", 0.668, 0.3372, 0.9686], ["O", 0.6629, 0.1464, 0.7937], ["Al", 0.7342, 0.8413, 0.8863], ["O", 0.8032, 0.1357, 0.8677], ["O", 0.8752, 0.0083, 0.6931], ["N", 0.4386, 0.7856, 0.7508], ["N", 0.4879, 0.4466, 0.8566], ["N", 0.6485, 0.002, 0.7109], ["Al", 0.7622, 0.0474, 0.7919], ["Si", 0.348, 0.0157, 0.6615], ["Si", 0.2217, 0.7058, 0.661], ["N", 0.6222, 0.8687, 0.8068], ["Si", 0.4915, 0.7424, 0.7825], ["N", 0.2611, 0.3579, 0.8086], ["N", 0.5223, 0.499, 0.9588], ["O", 0.3253, 0.9655, 0.9176], ["Si", 0.0989, 0.0436, 0.8804], ["N", 0.9861, 0.5211, 0.96], ["O", 0.0334, 0.8721, 0.6828], ["Al", 0.7268, 0.1986, 0.7217], ["O", 0.3074, 0.6326, 0.9583], ["N", 0.5109, 0.0484, 0.6461], ["O", 0.3265, 0.1516, 0.6423], ["Si", 0.1603, 0.9136, 0.9301], ["O", 0.75, 0.4869, 0.9232], ["N", 0.0385, 0.5915, 0.6703], ["Al", 0.6266, 0.1319, 0.8686], ["N", 0.0444, 0.6081, 0.7819], ["Al", 0.1469, 0.6243, 0.9362], ["Al", 0.6417, 0.4429, 0.8356], ["Si", 0.6026, 0.3927, 0.943], ["O", 0.477, 0.3259, 0.6871], ["N", 0.5556, 0.1588, 0.7421], ["O", 0.1427, 0.5551, 0.9007], ["Si", 0.0301, 0.0242, 0.6789], ["N", 0.1345, 0.2133, 0.8668], ["N", 0.8288, 0.3395, 0.7518], ["O", 0.6485, 0.8204, 0.6431], ["N", 0.1958, 0.3228, 0.96], ["Al", 0.4852, 0.4105, 0.7737], ["N", 0.5047, 0.4889, 0.6429], ["O", 0.3434, 0.0853, 0.8079], ["Si", 0.6785, 0.2013, 0.6562], ["O", 0.618, 0.497, 0.7435], ["N", 0.0586, 0.7325, 0.924], ["N", 0.4836, 0.0045, 0.8432], ["Al", 0.2776, 0.9324, 0.8393], ["N", 0.9182, 0.9238, 0.865], ["O", 0.3551, 0.6811, 0.8081], ["N", 0.5546, 0.6151, 0.7863], ["O", 0.6515, 0.8231, 0.9648], ["N", 0.6312, 0.1245, 0.9096], ["N", 0.5588, 0.7376, 0.86], ["Al", 0.1395, 0.9006, 0.7183], ["Al", 0.3442, 0.4801, 0.943], ["Al", 0.9237, 0.6806, 0.6737], ["O", 0.7162, 0.2696, 0.6885], ["Al", 0.2014, 0.5014, 0.8121], ["O", 0.1772, 0.169, 0.6872], ["Al", 0.3023, 0.3234, 0.8445], ["Al", 0.6111, 0.5881, 0.7111]]}, "structure_after_r2scan": {"lattice_angstrom": [[9.228, 5.328, 0.0], [-9.228, 5.328, 0.0], [0.0, 0.0, 45.305]], "sites_fractional": [["Si", 0.9994, 0.4992, 0.6002], ["Si", 0.1751, 0.8377, 0.6061], ["Si", 0.9964, 0.0016, 0.6072], ["Si", 0.1752, 0.3338, 0.6067], ["Si", 0.3347, 0.6637, 0.6045], ["Si", 0.3304, 0.1612, 0.6043], ["Si", 0.5022, 0.4947, 0.6044], ["Si", 0.6623, 0.828, 0.6051], ["Si", 0.5021, 0.0062, 0.6069], ["Si", 0.6661, 0.335, 0.6029], ["Si", 0.8401, 0.6723, 0.6048], ["Si", 0.8281, 0.1634, 0.6056], ["C", 0.1669, 0.6664, 0.5915], ["C", 0.3361, 0.0007, 0.5906], ["C", 0.166, 0.1651, 0.5915], ["C", 0.3371, 0.4996, 0.5905], ["C", 0.4996, 0.8357, 0.592], ["C", 0.4971, 0.329, 0.5902], ["C", 0.6684, 0.6654, 0.5912], ["C", 0.8293, 0.9972, 0.5913], ["C", 0.667, 0.1686, 0.5902], ["C", 0.8349, 0.5021, 0.5903], ["C", 0.0066, 0.8383, 0.5921], ["C", 0.0025, 0.3319, 0.5933], ["Si", 0.1665, 0.6669, 0.549], ["Si", 0.3338, 0.0004, 0.5493], ["Si", 0.1666, 0.166, 0.5499], ["Si", 0.3345, 0.4996, 0.5494], ["Si", 0.5005, 0.8346, 0.5499], ["Si", 0.4985, 0.3318, 0.549], ["Si", 0.6669, 0.667, 0.5496], ["Si", 0.8319, 0.9988, 0.5498], ["Si", 0.6657, 0.1659, 0.5492], ["Si", 0.8338, 0.5005, 0.5486], ["Si", 0.0019, 0.8353, 0.5502], ["Si", 0.0005, 0.3327, 0.5496], ["C", 0.1667, 0.5, 0.5355], ["C", 0.3333, 0.8333, 0.5355], ["C", 0.1667, 1.0, 0.5355], ["C", 0.3333, 0.3333, 0.5355], ["C", 0.5, 0.6667, 0.5355], ["C", 0.5, 0.1667, 0.5355], ["C", 0.6667, 0.5, 0.5355], ["C", 0.8333, 0.8333, 0.5355], ["C", 0.6667, 1.0, 0.5355], ["C", 0.8333, 0.3333, 0.5355], ["C", 0.0, 0.6667, 0.5355], ["C", 0.0, 0.1667, 0.5355], ["Si", 0.1667, 0.5, 0.4937], ["Si", 0.3333, 0.8333, 0.4937], ["Si", 0.1667, 1.0, 0.4937], ["Si", 0.3333, 0.3333, 0.4937], ["Si", 0.5, 0.6667, 0.4937], ["Si", 0.5, 0.1667, 0.4937], ["Si", 0.6667, 0.5, 0.4937], ["Si", 0.8333, 0.8333, 0.4937], ["Si", 0.6667, 1.0, 0.4937], ["Si", 0.8333, 0.3333, 0.4937], ["Si", 0.0, 0.6667, 0.4937], ["Si", 0.0, 0.1667, 0.4937], ["C", 0.1667, 0.6667, 0.4798], ["C", 0.3333, 0.0, 0.4798], ["C", 0.1667, 0.1667, 0.4798], ["C", 0.3333, 0.5, 0.4798], ["C", 0.5, 0.8333, 0.4798], ["C", 0.5, 0.3333, 0.4798], ["C", 0.6667, 0.6667, 0.4798], ["C", 0.8333, 0.0, 0.4798], ["C", 0.6667, 0.1667, 0.4798], ["C", 0.8333, 0.5, 0.4798], ["C", 0.0, 0.8333, 0.4798], ["C", 0.0, 0.3333, 0.4798], ["Si", 0.1667, 0.6667, 0.4381], ["Si", 0.3333, 0.0, 0.4381], ["Si", 0.1667, 0.1667, 0.4381], ["Si", 0.3333, 0.5, 0.4381], ["Si", 0.5, 0.8333, 0.4381], ["Si", 0.5, 0.3333, 0.4381], ["Si", 0.6667, 0.6667, 0.4381], ["Si", 0.8333, 0.0, 0.4381], ["Si", 0.6667, 0.1667, 0.4381], ["Si", 0.8333, 0.5, 0.4381], ["Si", 0.0, 0.8333, 0.4381], ["Si", 0.0, 0.3333, 0.4381], ["C", 1.0, 0.5, 0.4244], ["C", 0.1667, 0.8333, 0.4244], ["C", 0.0, 0.0, 0.4244], ["C", 0.1667, 0.3333, 0.4244], ["C", 0.3333, 0.6667, 0.4244], ["C", 0.3333, 0.1667, 0.4244], ["C", 0.5, 0.5, 0.4244], ["C", 0.6667, 0.8333, 0.4244], ["C", 0.5, 1.0, 0.4244], ["C", 0.6667, 0.3333, 0.4244], ["C", 0.8333, 0.6667, 0.4244], ["C", 0.8333, 0.1667, 0.4244], ["Si", 1.0, 0.5, 0.3826], ["Si", 0.1667, 0.8333, 0.3826], ["Si", 0.0, 0.0, 0.3826], ["Si", 0.1667, 0.3333, 0.3826], ["Si", 0.3333, 0.6667, 0.3826], ["Si", 0.3333, 0.1667, 0.3826], ["Si", 0.5, 0.5, 0.3826], ["Si", 0.6667, 0.8333, 0.3826], ["Si", 0.5, 1.0, 0.3826], ["Si", 0.6667, 0.3333, 0.3826], ["Si", 0.8333, 0.6667, 0.3826], ["Si", 0.8333, 0.1667, 0.3826], ["C", 0.1667, 0.6667, 0.3687], ["C", 0.3333, 0.0, 0.3687], ["C", 0.1667, 0.1667, 0.3687], ["C", 0.3333, 0.5, 0.3687], ["C", 0.5, 0.8333, 0.3687], ["C", 0.5, 0.3333, 0.3687], ["C", 0.6667, 0.6667, 0.3687], ["C", 0.8333, 0.0, 0.3687], ["C", 0.6667, 0.1667, 0.3687], ["C", 0.8333, 0.5, 0.3687], ["C", 0.0, 0.8333, 0.3687], ["C", 0.0, 0.3333, 0.3687], ["H", 0.1667, 0.6667, 0.345], ["H", 0.3333, 0.0, 0.345], ["H", 0.1667, 0.1667, 0.345], ["H", 0.3333, 0.5, 0.345], ["H", 0.5, 0.8333, 0.345], ["H", 0.5, 0.3333, 0.345], ["H", 0.6667, 0.6667, 0.345], ["H", 0.8333, 0.0, 0.345], ["H", 0.6667, 0.1667, 0.345], ["H", 0.8333, 0.5, 0.345], ["H", 0.0, 0.8333, 0.345], ["H", 0.0, 0.3333, 0.345], ["Si", 0.9936, 0.4997, 0.9971], ["Si", 0.1657, 0.8452, 0.9994], ["Si", 0.9925, 0.9985, 0.0008], ["Si", 0.1691, 0.3285, 0.9966], ["Si", 0.3268, 0.6612, 0.9968], ["Si", 0.3297, 0.1644, 0.0077], ["Si", 0.503, 0.4969, 0.9988], ["Si", 0.6619, 0.8294, 0.0016], ["Si", 0.5, 0.0009, 0.9985], ["Si", 0.669, 0.3312, 0.0036], ["Si", 0.8341, 0.6692, 0.0005], ["Si", 0.829, 0.1614, 0.9983], ["C", 0.1654, 0.6701, 0.0109], ["C", 0.3359, 0.0011, 0.0148], ["C", 0.1632, 0.1644, 0.0147], ["C", 0.3342, 0.499, 0.0115], ["C", 0.4935, 0.8294, 0.0125], ["C", 0.4984, 0.332, 0.0145], ["C", 0.6642, 0.664, 0.0141], ["C", 0.8268, 0.9966, 0.0149], ["C", 0.6663, 0.1639, 0.0147], ["C", 0.8334, 0.5014, 0.0149], ["C", 0.9986, 0.8351, 0.0146], ["C", 0.0003, 0.3321, 0.0107], ["Si", 0.1666, 0.6673, 0.0542], ["Si", 0.3342, 0.9997, 0.0565], ["Si", 0.1653, 0.1662, 0.0563], ["Si", 0.3336, 0.5005, 0.0544], ["Si", 0.4983, 0.8323, 0.0548], ["Si", 0.4996, 0.3337, 0.0567], ["Si", 0.666, 0.6662, 0.0556], ["Si", 0.8317, 0.9992, 0.0557], ["Si", 0.6674, 0.1655, 0.0556], ["Si", 0.8348, 0.5007, 0.0557], ["Si", 0.9994, 0.8331, 0.0557], ["Si", 0.9999, 0.3331, 0.0539], ["C", 0.1667, 0.5, 0.0694], ["C", 0.3333, 0.8333, 0.0694], ["C", 0.1667, 1.0, 0.0694], ["C", 0.3333, 0.3333, 0.0694], ["C", 0.5, 0.6667, 0.0694], ["C", 0.5, 0.1667, 0.0694], ["C", 0.6667, 0.5, 0.0694], ["C", 0.8333, 0.8333, 0.0694], ["C", 0.6667, 1.0, 0.0694], ["C", 0.8333, 0.3333, 0.0694], ["C", 0.0, 0.6667, 0.0694], ["C", 0.0, 0.1667, 0.0694], ["Si", 0.1667, 0.5, 0.1112], ["Si", 0.3333, 0.8333, 0.1112], ["Si", 0.1667, 1.0, 0.1112], ["Si", 0.3333, 0.3333, 0.1112], ["Si", 0.5, 0.6667, 0.1112], ["Si", 0.5, 0.1667, 0.1112], ["Si", 0.6667, 0.5, 0.1112], ["Si", 0.8333, 0.8333, 0.1112], ["Si", 0.6667, 1.0, 0.1112], ["Si", 0.8333, 0.3333, 0.1112], ["Si", 0.0, 0.6667, 0.1112], ["Si", 0.0, 0.1667, 0.1112], ["C", 0.1667, 0.6667, 0.1251], ["C", 0.3333, 0.0, 0.1251], ["C", 0.1667, 0.1667, 0.1251], ["C", 0.3333, 0.5, 0.1251], ["C", 0.5, 0.8333, 0.1251], ["C", 0.5, 0.3333, 0.1251], ["C", 0.6667, 0.6667, 0.1251], ["C", 0.8333, 0.0, 0.1251], ["C", 0.6667, 0.1667, 0.1251], ["C", 0.8333, 0.5, 0.1251], ["C", 0.0, 0.8333, 0.1251], ["C", 0.0, 0.3333, 0.1251], ["Si", 0.1667, 0.6667, 0.1667], ["Si", 0.3333, 0.0, 0.1667], ["Si", 0.1667, 0.1667, 0.1667], ["Si", 0.3333, 0.5, 0.1667], ["Si", 0.5, 0.8333, 0.1667], ["Si", 0.5, 0.3333, 0.1667], ["Si", 0.6667, 0.6667, 0.1667], ["Si", 0.8333, 0.0, 0.1667], ["Si", 0.6667, 0.1667, 0.1667], ["Si", 0.8333, 0.5, 0.1667], ["Si", 0.0, 0.8333, 0.1667], ["Si", 0.0, 0.3333, 0.1667], ["C", 1.0, 0.5, 0.1805], ["C", 0.1667, 0.8333, 0.1805], ["C", 0.0, 0.0, 0.1805], ["C", 0.1667, 0.3333, 0.1805], ["C", 0.3333, 0.6667, 0.1805], ["C", 0.3333, 0.1667, 0.1805], ["C", 0.5, 0.5, 0.1805], ["C", 0.6667, 0.8333, 0.1805], ["C", 0.5, 1.0, 0.1805], ["C", 0.6667, 0.3333, 0.1805], ["C", 0.8333, 0.6667, 0.1805], ["C", 0.8333, 0.1667, 0.1805], ["Si", 1.0, 0.5, 0.2223], ["Si", 0.1667, 0.8333, 0.2223], ["Si", 0.0, 0.0, 0.2223], ["Si", 0.1667, 0.3333, 0.2223], ["Si", 0.3333, 0.6667, 0.2223], ["Si", 0.3333, 0.1667, 0.2223], ["Si", 0.5, 0.5, 0.2223], ["Si", 0.6667, 0.8333, 0.2223], ["Si", 0.5, 1.0, 0.2223], ["Si", 0.6667, 0.3333, 0.2223], ["Si", 0.8333, 0.6667, 0.2223], ["Si", 0.8333, 0.1667, 0.2223], ["C", 0.1667, 0.6667, 0.2362], ["C", 0.3333, 0.0, 0.2362], ["C", 0.1667, 0.1667, 0.2362], ["C", 0.3333, 0.5, 0.2362], ["C", 0.5, 0.8333, 0.2362], ["C", 0.5, 0.3333, 0.2362], ["C", 0.6667, 0.6667, 0.2362], ["C", 0.8333, 0.0, 0.2362], ["C", 0.6667, 0.1667, 0.2362], ["C", 0.8333, 0.5, 0.2362], ["C", 0.0, 0.8333, 0.2362], ["C", 0.0, 0.3333, 0.2362], ["H", 0.1667, 0.6667, 0.2598], ["H", 0.3333, 0.0, 0.2598], ["H", 0.1667, 0.1667, 0.2598], ["H", 0.3333, 0.5, 0.2598], ["H", 0.5, 0.8333, 0.2598], ["H", 0.5, 0.3333, 0.2598], ["H", 0.6667, 0.6667, 0.2598], ["H", 0.8333, 0.0, 0.2598], ["H", 0.6667, 0.1667, 0.2598], ["H", 0.8333, 0.5, 0.2598], ["H", 0.0, 0.8333, 0.2598], ["H", 0.0, 0.3333, 0.2598], ["N", 0.9032, 0.7777, 0.7747], ["O", 0.0847, 0.3739, 0.779], ["Al", 0.4755, 0.6325, 0.659], ["O", 0.6356, 0.2703, 0.8496], ["Al", 0.9363, 0.0984, 0.8487], ["Al", 0.8191, 0.1419, 0.906], ["Si", 0.4826, 0.0794, 0.93], ["O", 0.8066, 0.1326, 0.9628], ["N", 0.3533, 0.2236, 0.7538], ["O", 0.0861, 0.4811, 0.7281], ["Al", 0.793, 0.9891, 0.6578], ["Al", 0.3732, 0.6536, 0.7183], ["N", 0.3337, 0.005, 0.7001], ["Al", 0.071, 0.1486, 0.9392], ["Si", 0.6645, 0.2568, 0.7703], ["N", 0.639, 0.6572, 0.9067], ["Al", 0.6323, 0.6943, 0.8228], ["Si", 0.9022, 0.6007, 0.9414], ["N", 0.8331, 0.0044, 0.7562], ["Al", 0.6577, 0.9779, 0.9458], ["N", 0.0988, 0.0748, 0.7831], ["Si", 0.2572, 0.0786, 0.7758], ["Si", 0.606, 0.4233, 0.6626], ["N", 0.1267, 0.4595, 0.8497], ["Si", 0.5044, 0.5646, 0.8814], ["Si", 0.087, 0.2204, 0.7946], ["N", 0.5974, 0.3363, 0.796], ["N", 0.5048, 0.9981, 0.9613], ["O", 0.7559, 0.628, 0.8335], ["Al", 0.532, 0.147, 0.8177], ["Al", 0.4287, 0.1897, 0.7203], ["O", 0.9838, 0.0186, 0.9665], ["Si", 0.1205, 0.6005, 0.8657], ["N", 0.9664, 0.007, 0.6433], ["O", 0.7235, 0.5473, 0.6855], ["O", 0.1835, 0.9105, 0.9662], ["O", 0.0911, 0.8154, 0.8181], ["Si", 0.048, 0.7526, 0.783], ["Al", 0.6766, 0.6819, 0.9453], ["O", 0.343, 0.4745, 0.9025], ["Si", 0.0902, 0.5981, 0.7047], ["O", 0.1998, 0.3345, 0.6416], ["Al", 0.9422, 0.7499, 0.8455], ["N", 0.7961, 0.1489, 0.6425], ["Al", 0.4714, 0.9455, 0.7279], ["N", 0.4397, 0.56, 0.6961], ["O", 0.759, 0.9555, 0.9153], ["O", 0.2028, 0.9885, 0.8636], ["N", 0.7094, 0.7526, 0.7262], ["O", 0.847, 0.6699, 0.6396], ["N", 0.9255, 0.1415, 0.812], ["N", 0.8285, 0.6774, 0.9632], ["O", 0.0138, 0.6865, 0.7178], ["O", 0.0062, 0.2428, 0.9133], ["O", 0.0416, 0.9709, 0.7294], ["Si", 0.9618, 0.953, 0.7609], ["Al", 0.458, 0.8053, 0.8382], ["Al", 0.1378, 0.3735, 0.8853], ["N", 0.3313, 0.654, 0.6416], ["Si", 0.7513, 0.9248, 0.7233], ["N", 0.6683, 0.3389, 0.6404], ["Si", 0.9983, 0.4483, 0.7608], ["O", 0.1936, 0.9007, 0.7622], ["Al", 0.3071, 0.2962, 0.6653], ["N", 0.1118, 0.0263, 0.9169], ["O", 0.9848, 0.6281, 0.8631], ["N", 0.2241, 0.8472, 0.6432], ["O", 0.4729, 0.2332, 0.9303], ["N", 0.271, 0.7163, 0.697], ["O", 0.2659, 0.7518, 0.855], ["Al", 0.7189, 0.6653, 0.7605], ["O", 0.6646, 0.3313, 0.9685], ["O", 0.6574, 0.1299, 0.7934], ["Al", 0.7313, 0.8282, 0.8858], ["O", 0.7995, 0.1213, 0.8673], ["O", 0.8721, 0.9951, 0.693], ["N", 0.4343, 0.7724, 0.7503], ["N", 0.4839, 0.4316, 0.8565], ["N", 0.6458, 0.9892, 0.7098], ["Al", 0.7584, 0.0325, 0.7916], ["Si", 0.3449, 0.0072, 0.6612], ["Si", 0.2196, 0.6965, 0.6602], ["N", 0.6167, 0.8531, 0.8064], ["Si", 0.4865, 0.7271, 0.7821], ["N", 0.2559, 0.3414, 0.8085], ["N", 0.5207, 0.4923, 0.9588], ["O", 0.3255, 0.9583, 0.9171], ["Si", 0.0962, 0.0306, 0.8799], ["N", 0.9843, 0.5169, 0.9601], ["O", 0.034, 0.8635, 0.6816], ["Al", 0.7239, 0.1857, 0.7214], ["O", 0.3042, 0.6258, 0.9583], ["N", 0.5082, 0.0433, 0.6456], ["O", 0.3212, 0.1428, 0.6421], ["Si", 0.1603, 0.9045, 0.9296], ["O", 0.7499, 0.4802, 0.9231], ["N", 0.0352, 0.5785, 0.6678], ["Al", 0.6225, 0.1168, 0.8684], ["N", 0.0411, 0.5947, 0.7808], ["Al", 0.1431, 0.6141, 0.9357], ["Al", 0.6369, 0.4271, 0.8354], ["Si", 0.6015, 0.3873, 0.9427], ["O", 0.4728, 0.314, 0.6867], ["N", 0.5525, 0.1444, 0.7417], ["O", 0.1385, 0.5422, 0.9005], ["Si", 0.0273, 0.0141, 0.6787], ["N", 0.1296, 0.1997, 0.8666], ["N", 0.8246, 0.324, 0.7517], ["O", 0.6466, 0.8142, 0.6429], ["N", 0.1968, 0.3157, 0.9599], ["Al", 0.4821, 0.395, 0.7732], ["N", 0.5035, 0.4818, 0.6427], ["O", 0.3396, 0.0673, 0.807], ["Si", 0.6756, 0.1937, 0.6562], ["O", 0.615, 0.4838, 0.7431], ["N", 0.0577, 0.7243, 0.9233], ["N", 0.4796, 0.9895, 0.8432], ["Al", 0.2736, 0.9182, 0.8388], ["N", 0.9156, 0.9095, 0.8646], ["O", 0.3498, 0.6652, 0.8075], ["N", 0.5488, 0.599, 0.7858], ["O", 0.6474, 0.8165, 0.9645], ["N", 0.6295, 0.1091, 0.9098], ["N", 0.5555, 0.7229, 0.8595], ["Al", 0.1345, 0.8845, 0.7177], ["Al", 0.3433, 0.4739, 0.9426], ["Al", 0.9206, 0.6695, 0.6741], ["O", 0.7124, 0.2596, 0.6887], ["Al", 0.1978, 0.4848, 0.8118], ["O", 0.1728, 0.1606, 0.6872], ["Al", 0.2983, 0.3078, 0.8444], ["Al", 0.6066, 0.5755, 0.711]]}, "definitions": "The barrier for holes is the channel's valence edge less the insulator's, and that for electrons is the insulator's conduction edge less the channel's. By our own rule, the glass's valence edge passes over one filled level for every 20 anions, which in oxides usually puts it 0.2 to 0.7 eV under the highest, and with nitrogen can put it further. Its conduction edge passes over up to as many empty levels that are spread over fewer than ten atoms.", "run_times": ["r²SCAN and HSE06 on the channel's crystal (8 atoms): 8 s on 16 vCPUs (Intel Xeon).", "melt, quench and vibrations of the glass with PET-MAD, 6 runs (130 atoms): 3,363 to 4,250 s each on 4 vCPUs (AMD EPYC).", "r²SCAN relaxation of the glass in the DFT code, 6 runs (130 atoms): 141 to 482 s each on 16 vCPUs (AMD EPYC, Intel Xeon).", "levels of the glass in the DFT code, once with HSE06 and twice with dielectric-dependent PBE0, 6 runs (130 atoms): 267 to 592 s each on 16 vCPUs (Intel Xeon).", "melt and quench of the insulator on the channel with PET-MAD, 10 runs (300 atoms): 1,216 to 1,930 s each on 16 vCPUs (AMD EPYC, Intel Xeon).", "r²SCAN relaxation of the stack in the DFT code, 10 runs (396 atoms): 212 to 589 s each on 16 vCPUs (Intel Xeon)."]}